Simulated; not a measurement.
{"title": "Selective deposition: binding and first reactions of RuO₄ [ruthenium tetroxide] on amorphous TiO₂ with 4.1 OH per nm²", "notation": "A star marks what is bound to the surface.", "series": [{"series": "Selective deposition: RuO₄ [ruthenium tetroxide] on each surface", "what_changes": "the surface"}, {"series": "Selective deposition: each precursor on amorphous TiO₂ with 4.1 OH per nm²", "what_changes": "the precursor"}], "method": {"slab": "The slab is a free film of fixed area, which a learned potential quenched from the melt and r²SCAN+rVV10 relaxed. Its lower part is held, and its back is bare. r²SCAN+rVV10 chose the places of three split water molecules on top, and found none of the potential's annealed forms lower. For this record DFT relaxed all but the 47 held atoms of the slab's 117 (Ti₃₆H₆O₇₅), in a periodic cell of 13.00 by 13.00 Å at 120° (1.46 nm²) that is 30 Å high.", "dft": "Plane-wave PAW DFT, with a cutoff of 540 eV (around which the plane waves fade out), the Γ point alone, Gaussian smearing of 0.01 eV and a dipole correction. Each gas is one molecule in a box, at the same cutoff. Structures were converged on r²SCAN+rVV10's own forces, to 0.03 eV/Å unless a doubt says otherwise, by our optimiser, in which a learned potential only chooses the next point. Each energy is then a single point with a search for lower electronic states, magnetic ones included. The values in HSE06-D3(BJ), optB88-vdW, rev-vdW-DF2 and ωB97M-V are such single points on r²SCAN+rVV10's structures, and not those methods' own minima or saddles.", "search_for_poses": "Poses of the whole molecule were proposed by the learned potential PET-MAD-S 1.6.0 and another learned potential, from 208 starts and by brief heating. DFT relaxed 6 of the lowest. The bound state is the lowest that stayed whole, of those and of the reactions' own starts, and a lower one may exist.", "search_for_reactions": "The sorts of reaction were chosen by rule, from the molecule's groups and the face's sites. Each was searched with the potential PET-MAD (PET-MAD-S 1.6, learned from r²SCAN without spin), with D3(BJ) added, from many docked starts at a few sites of each kind and from the lowest poses, by climbing from half-made bonds and by driving them. A second search with a learned potential proposed further paths. DFT followed the likeliest paths of the likeliest sorts, going by their tops and by how firmly their products are held. A product is its own path's, and a lower one may lie at another site. A saddle has a negative curvature in DFT, and was followed down on both sides. No barrier was searched for between the gas, the bound state and a path's own start. A lower path, or another reaction altogether, may exist.", "warnings": "The optimiser's points go through the program's interface for dynamics, which can warn of a trajectory's energy whenever the search jumps to an unrelated structure. A real change of electronic state at a given structure shows against its single point, and is then listed as a doubt.", "states": "All of these are r²SCAN+rVV10's, unless a key names another method. An atom's number is its place in the cell, and a bonded neighbour is any atom within about 1.3 times the sum of the covalent radii, which at a saddle can be a mere contact. Energies count from the surface before the step, with any arriving gas far away. An imaginary wavenumber is from DFT's curvature along a direction that the optimiser's model gave, so its size is a lower limit. Atoms' moments are Hirshfeld's. A slab's gap and edges are those of the whole thin slab at its k-points, surface states and underside included, so they aren't the material's own. Where a molecule has no bound empty level, its LUMO is a state of its box. The dipole is the whole cell's, and is positive where its positive end is on top. Lists of vibrations hold the other atoms still, and so can give a smaller imaginary one. Positions are those of the molecule and the atoms that hold it, with the vacuum along +z."}, "known_errors": ["This method's transition states missed our check against measurements: r²SCAN+rVV10 put 18 of 19, mostly of small molecules on silicon and metals, lower against the gas than experiments do, and was off by 0.38 eV on average (76% of their mean size, or 3.7 decades in a rate at 250 °C), and rev-vdW-DF2 by 0.30 eV (59%). A second check judged r²SCAN+rVV10's mean errors by pass marks that we fixed beforehand. Its measurements are mostly of small molecules, and its desorptions mostly of weakly bound ones, near 200 K. The 55 free-energy barriers to desorption from metals were 22% off, mostly too high, which passes, but is no better than guessing one value for all (rev-vdW-DF2 was 30% off, mostly too low, and misses). Without Au and Ag r²SCAN+rVV10's error is 32%, which would miss. The 31 on bare oxides and graphite were 18% off, which passes (rev-vdW-DF2 was 29% off, and misses). The 20 prefactors of desorption were 1.5 decades off, mostly too high, which only just passes, but is no better than guessing one value for all. The 16 free-energy barriers to a first reaction on metals were 26% off, mostly too low, which misses (rev-vdW-DF2 was 26% off, mostly too low, and misses). The 14 free-energy barriers to a layer's decomposition on metals were 51% off, mostly too high, which misses, and is no better than guessing one value for all (rev-vdW-DF2 was 50% off, and misses). The worst was four times too high, in a perfect layer that left its fragments no free site, and 3 more layers gave no value. The 10 chances that a precursor reacts at a collision were 4.2 decades off, too high in 8, which misses, and is no better than guessing one value for all (rev-vdW-DF2 was 4.0 decades off, too high in 8, and misses). About half of those references are our estimates from the dose that saturates a face, whereas the calculation is for its best site. The 12 chances that H₂ or CH₄ reacts at a collision with a metal were 1.6 decades off, too high in 12, which passes (rev-vdW-DF2 was 1.0 decades off, too high in 10, and passes). The 43 full layers' densities were 27% off, which misses. On metals the outcome was right for 42 of 43 molecules that react on heating, and 18 of 27 that leave whole, which misses. Another 5 of its slowest cases hadn't ended. No rate was checked for a precursor of Mo, Ru or Hf, on a native oxide, or for any precursor on a layer.", "In r²SCAN+rVV10, 39 bound states moved by 0.02 eV on average (1% of the binding), and by 0.2 eV at most. The tops of 34 fastest reactions moved by 0.11 eV (11% of the barrier): four were lower by 0.1 to 0.5 eV, and three were higher, the worst by 0.8 and 1.2 eV. Once a slower reaction's top fell by 0.5 eV, which made it the fastest. Both searches share their potentials and their rules for sites, so they can miss the same path.", "Outside the rates, energies are electronic ones, extrapolated to no smearing, with no zero-point, thermal or entropy terms and no spin–orbit coupling. They hold for this slab and coverage, and the slab's size wasn't varied for this case.", "The face is one ideal slab, without steps, defects or impurities other than any that its description names, and it carries one such molecule in each cell.", "These are calculated steps on ideal slabs, and no forecast of whether or where a film grows, even where the methods agree. A rule that we built on such steps called 22 of 50 published cases of selective deposition rightly (44%), where always saying “no selectivity” gets 25."], "doubts": ["Some of these results are doubtful; see the notes after them."], "binding": {"value": {"quantity": "adsorption energy, which is negative where it binds. With its sign turned it's the barrier to desorption, if none lies in the way of adsorption", "eV": {"r²SCAN+rVV10": -0.72, "HSE06-D3(BJ)": -0.6, "optB88-vdW": -0.6, "rev-vdW-DF2": -0.45, "ωB97M-V": -0.59}, "agreement": "The slab's 5 methods with dispersion agree on the sign, and span 0.27 eV, or 38% of r²SCAN+rVV10's value."}, "relaxed_poses_above_the_lowest_in_r²SCAN+rVV10_eV": "0.00, 0.00, 0.01, 0.03, 0.06, 0.09. These are the relaxations' own energies, before any search for a lower magnetic state.", "held_by": "2 bonds between its O and the face's Ti", "shortest_distances_Å": {"its O to the face's Ti": 2.46}, "states": {"the surface alone": {"bonded_neighbours_Å": {"Ti28": "O89 1.78, O38 1.84, O14 1.85, O102 2.05, O112 2.06", "Ti100": "O11 1.80, O115 1.81, O89 1.87, O71 1.91, O50 2.20"}, "bader_charges_e": {"Ti28": 2.32, "Ti100": 2.33}, "gap_eV": {"r²SCAN+rVV10": 3.22, "HSE06-D3(BJ)": 4.4}, "band_edges_from_the_vacuum_eV": {"r²SCAN+rVV10": {"highest_filled": -7.82, "lowest_empty": -4.6}, "HSE06-D3(BJ)": {"highest_filled": -8.55, "lowest_empty": -4.15}}, "dipole_e_Å": 0.3}, "the free molecule": {"bonded_neighbours_Å": {"Ru118": "O122 1.68, O119 1.68, O121 1.68, O120 1.68", "O120": "Ru118 1.68", "O121": "Ru118 1.68"}, "bader_charges_e": {"Ru118": 2.42, "O120": -0.61, "O121": -0.61}, "homo_lumo_gap_eV": {"r²SCAN+rVV10": 3.5, "HSE06-D3(BJ)": 4.49}}, "the bound molecule": {"bonded_neighbours_Å": {"Ti28": "O89 1.78, O38 1.85, O14 1.86, O102 2.05, O112 2.07, O121 2.49", "Ti100": "O11 1.80, O115 1.86, O89 1.88, O71 1.91, O50 2.14, O120 2.46", "Ru118": "O122 1.67, O119 1.68, O121 1.69, O120 1.70", "O120": "Ru118 1.70, Ti100 2.46", "O121": "Ru118 1.69, Ti28 2.49"}, "bader_charges_e": {"Ti28": 2.33, "Ti100": 2.35, "Ru118": 2.44, "O120": -0.69, "O121": -0.66, "sum over the atoms from the gas": -0.05}, "gap_eV": {"r²SCAN+rVV10": 1.6, "HSE06-D3(BJ)": 2.43}, "dipole_e_Å": 0.42}}, "vibrations": {"method": "r²SCAN+rVV10, harmonic, with imaginary wavenumbers written as negative", "moving_atoms": "O4Ru", "zero_point_energy_less_the_reactants_eV": 0.03, "wavenumbers_per_cm": [988, 979, 938, 919, 374, 367, 355, 333, 311, 163, 133, 109, 68, 36, 30]}, "positions_Å": "O11 -1.19 9.08 13.90; O14 3.48 10.54 14.06; Ti28 2.67 10.08 15.67; O38 3.94 8.97 16.40; O50 0.50 6.86 13.86; O71 -1.68 6.88 15.55; O89 1.36 8.97 15.20; Ti100 -0.37 8.24 15.25; O102 1.35 11.65 15.65; O112 3.37 11.66 16.81; O115 -0.83 9.19 16.78; Ru118 1.09 8.05 18.38; O119 -0.28 8.18 19.35; O120 0.84 7.05 17.03; O121 1.68 9.57 17.90; O122 2.28 7.34 19.31"}, "reactions": [{"sort": "addition of the face's O–H to its oxo ligand", "equation": "O–H* + RuO₄ → O–RuO₃(OH)*", "reacting_bonds": {"where_the_path's_search_began": "at an OH bonded to one Ti, with that group's own hydrogen", "bonds_to_form": ["H116–O119", "Ru118–O115"], "bonds_to_break": ["O115–H116"]}, "outcome": "One saddle was found on the path.", "values": [{"quantity": "barrier, from the bound molecule to the highest saddle", "eV": {"r²SCAN+rVV10": 1.25, "HSE06-D3(BJ)": 1.5, "optB88-vdW": 1.2, "rev-vdW-DF2": 1.18, "ωB97M-V": 1.61}, "agreement": "The slab's 5 methods with dispersion span 0.43 eV, or 34% of r²SCAN+rVV10's value."}, {"quantity": "energy of the highest saddle, from the reactants apart", "eV": {"r²SCAN+rVV10": 0.53, "HSE06-D3(BJ)": 0.9, "optB88-vdW": 0.6, "rev-vdW-DF2": 0.72, "ωB97M-V": 1.02}, "agreement": "The slab's 5 methods with dispersion agree on the sign, and span 0.49 eV, or 92% of r²SCAN+rVV10's value."}, {"quantity": "reaction energy with all the products on the surface, from the reactants apart", "eV": {"r²SCAN+rVV10": 0.04, "HSE06-D3(BJ)": 0.34, "optB88-vdW": 0.11, "rev-vdW-DF2": 0.27, "ωB97M-V": 0.37}, "agreement": "The slab's 5 methods with dispersion agree on the sign, and span 0.33 eV, about a value near zero."}], "notes": ["HSE06-D3(BJ)'s values are less sure, since the program warned of the saddle and the path's end (dispersion reference change).", "In HSE06-D3(BJ) the atoms' moments differ much from r²SCAN+rVV10's in the path's end.", "In ωB97M-V the atoms' moments differ much from r²SCAN+rVV10's in the path's end."], "states": [{"state": "the path's start", "is": "a minimum", "energy_eV": -0.63, "lengths_Å": {"H116–O119": 3.1, "Ru118–O115": 2.64, "O115–H116": 0.96}, "bonded_neighbours_Å": {"O115": "H116 0.96, Ti100 1.87", "H116": "O115 0.96", "Ru118": "O119 1.68, O121 1.68, O122 1.68, O120 1.71", "O119": "Ru118 1.68"}, "bader_charges_e": {"O115": -1.16, "H116": 0.59, "Ru118": 2.45, "O119": -0.58, "sum over the atoms from the gas": -0.03}, "gap_eV": {"r²SCAN+rVV10": 1.96, "HSE06-D3(BJ)": 2.83}, "dipole_e_Å": 0.27, "other_bonds_since_the_reactants": "Ti28–O120 formed"}, {"state": "the saddle", "is": "a saddle", "energy_eV": 0.53, "lengths_Å": {"H116–O119": 1.17, "Ru118–O115": 2.15, "O115–H116": 1.25}, "angles_deg": {"O115–H116–O119": 134, "H116–O115–Ru118": 71}, "imaginary_wavenumber_per_cm": 1297, "bonded_neighbours_Å": {"O115": "H116 1.25, Ti100 1.85, Ru118 2.15", "H116": "O119 1.17, O115 1.25", "Ru118": "O122 1.67, O121 1.68, O120 1.73, O119 1.82, O115 2.15", "O119": "H116 1.17, Ru118 1.82"}, "bader_charges_e": {"O115": -1.09, "H116": 0.62, "Ru118": 2.44, "O119": -0.82, "sum over the atoms from the gas": -0.16}, "gap_eV": {"r²SCAN+rVV10": 1.62, "HSE06-D3(BJ)": 2.47}, "dipole_e_Å": 0.2, "other_bonds_since_the_reactants": "Ti28–O120 formed"}, {"state": "the path's end", "is": "a minimum", "energy_eV": 0.04, "lengths_Å": {"H116–O119": 0.97, "Ru118–O115": 1.91, "O115–H116": 2.0}, "bonded_neighbours_Å": {"O115": "Ti100 1.85, Ru118 1.91", "H116": "O119 0.97", "Ru118": "O122 1.67, O121 1.69, O120 1.74, O115 1.91, O119 1.93", "O119": "H116 0.97, Ru118 1.93"}, "bader_charges_e": {"O115": -0.99, "H116": 0.59, "Ru118": 2.46, "O119": -0.93, "sum over the atoms from the gas": -0.24}, "gap_eV": {"r²SCAN+rVV10": 1.57, "HSE06-D3(BJ)": 2.57}, "dipole_e_Å": 0.16, "other_bonds_since_the_reactants": "Ti28–O120 formed"}], "vibrations_at_its_top": {"method": "r²SCAN+rVV10, harmonic, with imaginary wavenumbers written as negative", "moving_atoms": "HO5Ru", "zero_point_energy_less_the_reactants_eV": -0.05, "wavenumbers_per_cm": [1835, 1060, 984, 954, 863, 827, 705, 483, 419, 387, 371, 357, 303, 290, 164, 157, 124, 107, 67, 39, -1296]}, "positions_Å": {"the saddle": "Ti28 2.66 9.96 15.73; Ti100 -0.36 8.26 15.23; O115 -0.73 9.36 16.68; H116 -1.38 10.43 16.63; Ru118 0.19 10.78 17.99; O119 -1.24 11.48 17.11; O120 1.58 9.81 17.64; O121 0.87 12.27 18.39; O122 -0.42 10.15 19.40", "the path's end": "Ti28 2.67 9.96 15.75; Ti100 -0.35 8.23 15.23; O115 -0.66 9.27 16.73; H116 -1.82 10.90 16.56; Ru118 0.09 10.55 17.92; O119 -1.32 11.55 17.07; O120 1.63 9.79 17.63; O121 0.61 12.11 18.31; O122 -0.50 9.93 19.36"}}], "rates": {"about": "Rates are by transition-state theory, from each named method's energies on r²SCAN+rVV10's structures, with a value for each temperature. The spread is the range of the methods' logarithms. rev-vdW-DF2 and optB88-vdW are close kin, so their agreement shows little. Gases are ideal, with their translation, rigid rotation, symmetry number and spin. Calculated vibrations are r²SCAN+rVV10's harmonic ones, of the whole molecule and of the surface's light atoms that it engages. A small imaginary one counts as real, and any under 50 cm⁻¹ is raised to that. Every site is taken to cover 0.2 nm², to match the calculated one, to ignore its neighbours and to trap each molecule that strikes it while it's empty. Desorption follows from that by detailed balance. “At once” marks a constant over kT/h, about 10¹³ s⁻¹, where this theory fails and no spread is given. A reaction's rate is how fast an unreacted site is converted for good, if that were its only reaction. A product can fall back until its by-product leaves, or until a further step uses it up, which is assumed to take a second. Only the time that a site spends unreacted is counted, so a rate can exceed that step's. The rate includes the wait for a molecule, so it can't exceed the collisions, and methods that all reach that limit may still differ on the barrier. Tunnelling, other conformers and a weakly bound molecule's free gliding are left out, so the spread isn't the whole error. These are single steps on an ideal face, and not rates of growth.", "celsius": [150, 250, 350, 450], "gas_pressure_Pa": 10, "log10_collisions_with_a_site_per_second": [4.3, 4.3, 4.2, 4.2], "the_whole_molecule": {"vibrations": "calculated", "entropy_of_adsorption_J_per_mol_K_at_250_C_and_1_bar": -156, "desorption": {"log10_prefactor_per_second_at_250_C": 16.2, "arrhenius_activation_energy_eV_at_250_C": {"r²SCAN+rVV10": 0.61, "rev-vdW-DF2": 0.34, "optB88-vdW": 0.49, "HSE06-D3(BJ)": 0.49, "ωB97M-V": 0.48}, "log10_rate_constant_per_second": {"r²SCAN+rVV10": [8.9, 10.3, 11.2, 11.9], "rev-vdW-DF2": [12.1, 12.9, "at once", "at once"], "optB88-vdW": [10.3, 11.5, 12.2, 12.7], "HSE06-D3(BJ)": [10.3, 11.4, 12.2, 12.7], "ωB97M-V": [10.5, 11.6, 12.3, 12.8], "spread": [3.2, 2.6, null, null]}}, "log10_share_of_sites_taken_if_it_did_not_react": {"r²SCAN+rVV10": [-4.6, -6.0, -7.0, -7.7], "rev-vdW-DF2": [-7.8, -8.6, -9.2, -9.6], "optB88-vdW": [-6.0, -7.2, -8.0, -8.5], "HSE06-D3(BJ)": [-6.0, -7.2, -8.0, -8.5], "ωB97M-V": [-6.2, -7.3, -8.1, -8.6], "spread": [3.2, 2.6, 2.2, 1.9]}}, "reactions": [{"equation": "O–H* + RuO₄ → O–RuO₃(OH)*", "note": "By r²SCAN+rVV10 at 150 °C its product mostly falls back, so its rate rests on the assumed further step, and would be higher if that is quicker.", "vibrations": "calculated", "over_its_transition_state_from_the_bound_molecule": {"log10_prefactor_per_second_at_250_C": 11.5, "arrhenius_activation_energy_eV_at_250_C": {"r²SCAN+rVV10": 1.15, "rev-vdW-DF2": 1.07, "optB88-vdW": 1.1, "HSE06-D3(BJ)": 1.4, "ωB97M-V": 1.51}, "log10_rate_constant_per_second": {"r²SCAN+rVV10": [-2.3, 0.4, 2.1, 3.4], "rev-vdW-DF2": [-1.3, 1.1, 2.8, 4.0], "optB88-vdW": [-1.7, 0.8, 2.6, 3.8], "HSE06-D3(BJ)": [-5.2, -2.0, 0.1, 1.7], "ωB97M-V": [-6.5, -3.1, -0.7, 1.0], "spread": [5.2, 4.2, 3.5, 3.0]}}, "log10_reverse_rate_constant_per_second": {"r²SCAN+rVV10": [8.5, 9.4, 10.0, 10.4], "rev-vdW-DF2": [8.9, 9.7, 10.2, 10.6], "optB88-vdW": [8.5, 9.4, 9.9, 10.4], "HSE06-D3(BJ)": [7.7, 8.7, 9.4, 9.9], "ωB97M-V": [6.6, 7.8, 8.7, 9.3], "spread": [2.3, 1.9, 1.5, 1.3]}, "log10_rate_of_first_reaching_its_product_per_site_per_second": {"r²SCAN+rVV10": [-6.8, -5.7, -4.9, -4.2], "rev-vdW-DF2": [-9.1, -7.5, -6.4, -5.6], "optB88-vdW": [-7.7, -6.4, -5.5, -4.8], "HSE06-D3(BJ)": [-11.2, -9.2, -7.8, -6.8], "ωB97M-V": [-12.7, -10.4, -8.8, -7.7], "spread": [5.9, 4.7, 3.9, 3.5]}, "log10_rate_per_site_per_second": {"r²SCAN+rVV10": [-15.3, -15.0, -14.8, -14.6], "rev-vdW-DF2": [-18.0, -17.2, -16.6, -16.2], "optB88-vdW": [-16.2, -15.7, -15.4, -15.1], "HSE06-D3(BJ)": [-18.9, -17.9, -17.2, -16.7], "ωB97M-V": [-19.2, -18.2, -17.5, -16.9], "spread": [3.9, 3.2, 2.7, 2.3]}}]}, "notes_on_the_results": {"doubts": ["This is one patch of 1.5 nm² of one glass, whose sites differ from each other and from other patches'. It has a hollow about 5 Å deep. In r²SCAN+rVV10 its three water molecules gain 1.35, 1.05 and 0.44 eV in turn, so the last is too weakly bound to stay even in moist air, and the second would probably desorb in a hot, dry reactor.", "D3's coefficients for Ru switch near these structures, by a step of about 0.08 eV for each such atom, so HSE06-D3(BJ)'s values are less sure."]}, "run_times": ["placing of the adsorbate's starts, by geometry alone: 3 s on 4 vCPUs (AMD EPYC).", "relaxations with a learned potential, and not DFT, 2 runs (122 atoms): 2 to 41 s each on one shared H100.", "anneals by molecular dynamics, and relaxations with a learned potential, and not DFT, 2 runs (122 atoms): 38 to 65 s each on one shared H100.", "search for poses with the learned potential PET-MAD-S 1.6.0 and D3 (122 atoms): 1,189 s on 16 vCPUs (Intel Xeon).", "r²SCAN+rVV10 relaxation, with the learned potential PET-MAD choosing the steps, 9 runs (117 to 122 atoms): 47 to 89 s each on 16 vCPUs (AMD EPYC).", "r²SCAN+rVV10 single point, with a search for lower electronic states, 7 runs (117 to 122 atoms): 92 to 423 s each on 16 vCPUs (AMD EPYC, Intel Xeon).", "r²SCAN+rVV10 relaxation of a molecule in the DFT code, with the learned potential PET-MAD choosing the steps (5 atoms): 27 s on 8 vCPUs (AMD EPYC).", "r²SCAN+rVV10 single point of a molecule in the DFT code, with a search for lower electronic states (5 atoms): 35 s on 8 vCPUs (AMD EPYC).", "search for the step's paths with the learned potential PET-MAD and D3(BJ) (122 atoms): 5,608 s on 16 vCPUs (AMD EPYC).", "first guesses at the step's saddles with the learned potential PET-MAD and D3(BJ) (122 atoms): 390 s on 16 vCPUs (AMD EPYC).", "searches for saddles and their ends with a learned potential, and not DFT, 3 runs (122 atoms): 25 to 159 s each on one shared H100.", "turning groups about their bonds, with no energies: 2 s on 4 vCPUs (AMD EPYC).", "checks of the proposed structures with the learned potential PET-MAD and D3(BJ) (122 atoms): 184 s on 8 vCPUs (AMD EPYC).", "r²SCAN+rVV10 search for saddles and their ends in the DFT code, with the learned potential PET-MAD choosing the steps (122 atoms): 2,190 s on 16 vCPUs (AMD EPYC).", "rev-vdW-DF2 single point of a molecule in the DFT code, with a search for lower electronic states (5 atoms): 14 s on 8 vCPUs (AMD EPYC).", "optB88-vdW single point of a molecule in the DFT code, with a search for lower electronic states (5 atoms): 13 s on 8 vCPUs (AMD EPYC).", "HSE06-D3(BJ) single point of a molecule in the DFT code, with a search for lower electronic states (5 atoms): 16 s on 8 vCPUs (AMD EPYC).", "ωB97M-V single point of a molecule in the DFT code, with a search for lower electronic states (5 atoms): 36 s on 8 vCPUs (AMD EPYC).", "rev-vdW-DF2 single point, with a search for lower electronic states, 2 runs (117 to 122 atoms): 44 to 73 s each on 16 vCPUs (AMD EPYC).", "optB88-vdW single point, with a search for lower electronic states, 2 runs (117 to 122 atoms): 42 to 64 s each on 16 vCPUs (AMD EPYC).", "HSE06-D3(BJ) single point, with a search for lower electronic states, 2 runs (117 to 122 atoms): 23 to 24 s each on one H200.", "ωB97M-V single point, with a search for lower electronic states (117 atoms): 45 s on one H200.", "rev-vdW-DF2 single points on 3 structures in the DFT code, with a search for lower electronic states (122 atoms): 306 s on 16 vCPUs (AMD EPYC).", "optB88-vdW single points on 3 structures in the DFT code, with a search for lower electronic states (122 atoms): 284 s on 16 vCPUs (AMD EPYC).", "HSE06-D3(BJ) single points on 3 structures in the DFT code, with a search for lower electronic states (122 atoms): 65 s on one H200.", "ωB97M-V single points on 3 structures in the DFT code, with a search for lower electronic states (122 atoms): 192 s on one H200.", "r²SCAN+rVV10 force constants by finite differences in the DFT code, 4 runs (117 to 122 atoms): 141 to 692 s each on 16 vCPUs (AMD EPYC).", "r²SCAN+rVV10 force constants by finite differences in the DFT code (5 atoms): 96 s on 8 vCPUs (AMD EPYC).", "ωB97M-V single point, with a search for lower electronic states (122 atoms): 61 s on one H100."]}